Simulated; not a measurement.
{"formula": "KTl2MoF6", "space_group": "Fm-3m", "property": "relaxed structure and formation energy", "method": {"name": "r²SCAN+U (U = 2.7 eV on Mo)", "program": "our DFT code", "known_error": "On oxides and halides with a U in our tests, it missed measured formation enthalpies by 0.03 eV per atom and volumes by 1% on average. Its competing phases and elements may have used any of our builds. Put on one zero, their energies agreed within 0.13 meV per atom in nine of ten, but about one magnetic run in fifty ended in another state."}, "notes": ["The values with spin–orbit coupling rest on a further run, with no atom moved and the spins started along c. All the others leave it out. In our tests on six compounds, our DFT code and VASP differed by 0.01 eV per atom on average in the coupling's effect on the formation energy.", "The hull is built from a list of measured and predicted phases of these elements, in the same method. Most of those were relaxed by a learned potential and then loosely by DFT, which in a few left the potential's cell as it was.", "The energies of the metals with a U, and of O₂, F₂ and Cl₂, each have a shift that is fitted to measured formation enthalpies.", "In our tests on fluorides of Cr and Co, the method favoured the metal's higher valence by about 0.2 eV per metal atom, which bears on the energy above the hull.", "The formation energy is relative to bcc K, hcp Tl, Mo's fitted energy and F₂'s fitted energy.", "Our list of phases has no other structure of this formula, so none was compared.", "The gap in r²SCAN+U may be too narrow, but a U on Mo or W can also open a gap in a crystal that is really a metal.", "r²SCAN+U can choose the wrong magnetic order, or give one to a crystal that really has none."], "caution": "Some of these results are doubtful; see the notes after them.", "structure": {"cell": {"a": 9.056}, "sites": [["K", "4a", 0, 0, 0], ["Tl", "8c", 0.25, 0.25, 0.25], ["Mo", "4b", 0.5, 0.5, 0.5], ["F", "24e", 0.2731, 0, 0]], "relaxed_in": "r²SCAN+U (U = 2.7 eV on Mo)", "before_relaxation": {"source": "a measured one from the Crystallography Open Database", "space_group": "Fm-3m", "cell": {"a": 8.977}, "sites": [["K", "4a", 0, 0, 0], ["Tl", "8c", 0.25, 0.25, 0.25], ["Mo", "4b", 0.5, 0.5, 0.5], ["F", "24e", 0.273, 0, 0]]}}, "values": {"formation_energy_eV_per_atom": -2.522, "energy_above_hull_meV_per_atom": 14, "band_gap_eV": 2.39, "gap_is_direct": true, "least_direct_gap_eV": 2.39, "density_g_per_cm3": 5.88, "volume_Å3_per_atom": 18.56, "magnetic_order": "ferromagnetic", "kind_of_order_is_decided_in_this_method": false, "net_moment_μB_per_formula_unit": 3.0, "formation_energy_with_spin_orbit_eV_per_atom": -2.48, "band_gap_with_spin_orbit_eV": 2.09, "dimensions_of_bonding": 3, "is_polar": false, "nearest_neighbours_Å": {"Mo–F": 2.05, "K–F": 2.47, "Tl–F": 3.21}, "neighbours": {"K": "6 F at 2.47 Å [KF₆ octahedron]", "Tl": "12 F at 3.21 Å [TlF₁₂ cuboctahedron]", "Mo": "6 F at 2.05 Å [MoF₆ octahedron]", "F": "1 Mo at 2.05 Å, 1 K at 2.47 Å and 4 Tl at 3.21 Å"}, "shortest_distances_of_other_pairs_Å": {"K–Tl": 3.92, "Tl–Mo": 3.92}, "lowest_mixture_of_other_formulas": [{"formula": "Tl2MoF5", "space_group": "C2/c", "share_of_atoms": 0.533, "formation_energy_eV_per_atom": -2.404, "structure_is_from": "Alexandria"}, {"formula": "K3MoF6", "space_group": "P2_1/c", "share_of_atoms": 0.333, "formation_energy_eV_per_atom": -3.003, "structure_is_from": "our own calculations"}, {"formula": "TlF", "space_group": "Pbcm", "share_of_atoms": 0.133, "formation_energy_eV_per_atom": -1.893, "structure_is_from": "the Materials Project"}], "energy_above_that_mixture_meV_per_atom": 14}, "measured": ["Measured at an unlisted temperature: a = 8.977 Å (Hoppe and Lehr, Zeitschrift für anorganische und allgemeine Chemie 416, 240, 1975; COD 1527541). The relaxed volume is 2.7% larger. In the measured cell, the relaxed fractional coordinates put every atom within 0.01 Å of its measured place.", "Measured: density 6 g/cm³ (elpasolite, powder).", "Measured: volume 18.09 Å³/atom (diffraction)."], "notes_on_the_results": {"notes": ["A learned potential took the relaxation's first steps, and DFT finished it. Its relaxation looked for no distortion of lower symmetry, except any that an order of spins or orbitals brings. A separate calculation of its harmonic phonons, in the same method, gave an imaginary mode. That may mean that the crystal would distort at 0 K, but in a metal or a magnet it can also be only an error of that calculation. These values are for the structure as given.", "Another state ties with parallel spins, which are shown by convention.", "The lowest orders that were compared lie within 1 meV per magnetic atom of each other, so in this method the crystal would order only below about 10 K, if at all, unless other pairs of spins couple more strongly.", "Through its 12 F, Tl shares faces with 6 Tl and 4 Mo, and corners with 12 Tl. Through its 6 F, Mo shares faces with 8 Tl. That count leaves out K.", "The relaxed crystal is itself among the listed phases, one from the Materials Project, and the Materials Project or the COD lists a sample in its space group.", "The magnetic order is undecided, since the lowest states are too close to rank with confidence.", "Occupations of the d shells' natural orbitals, out of 1 for each spin, with U = 2.7 eV on Mo: Mo, majority 0.99 × 3, 0.23 × 2 and minority 0.21 × 2, 0.09 × 3.", "The band gap is direct, at X. Both edges of the gap belong to the majority spin."]}, "run_times": {"relaxation_and_ground_state": ["Our DFT code, r²SCAN+U single point, 5 runs (spin-polarised): from 8 s (10 atoms, 4×4×4 k-mesh, light settings) to 16 s (20 atoms, 32 k-points, light settings) on 4 vCPUs (AMD EPYC), summing to 59 s.", "Our DFT code, r²SCAN+U single point (20 atoms, 108 k-points, spin-polarised): 9 s on 16 vCPUs (AMD EPYC).", "Our DFT code, r²SCAN+U relaxation (10 atoms, 4×4×4 k-mesh, spin-polarised, 5 steps): 16 s on 4 vCPUs (AMD EPYC).", "Our DFT code, r²SCAN+U single point (10 atoms, 4×4×4 k-mesh, light settings): 5 s on 4 vCPUs (AMD EPYC).", "Our DFT code, r²SCAN+U single point with band energies, 4 runs (10 atoms, spin-polarised): from 10 s (3×3×3 k-mesh, bands at 9 k-points) to 18 s (6×6×6 k-mesh, bands at 32 k-points) on 4 vCPUs (AMD EPYC), summing to 55 s.", "Our DFT code, r²SCAN+U+SOC single point with band energies (10 atoms, 3×3×3 k-mesh, bands at 9 k-points): 62 s on 4 vCPUs (AMD EPYC).", "Our DFT code, r²SCAN+U+SOC single point with band energies (10 atoms, 3×3×3 k-mesh, with a search for the band edges over many further k-points): 54 s on 16 vCPUs (AMD EPYC).", "Together these used 30 vCPU-minutes."]}}